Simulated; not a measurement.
{"formula": "Rb3Pb2USe6", "space_group": "C2/m", "property": "effective masses", "method": {"name": "r²SCAN+rVV10 without spin–orbit coupling or phonons, as the bare bands' conductivity masses, averaged over each edge's carriers at 300 K", "program": "The DFT code and BoltzTraP2 26.3.1"}, "notes": ["A carrier's mass is the harmonic mean over directions.", "The distance to the next band is the least at one k-point, among the states within 0.1 eV of the edge.", "The masses are averaged over magnetic domains.", "The moments are held in their order, which a real crystal may have lost at 300 K. Another order, even of nearly the same energy, can halve or double a heavy mass.", "In reality an actinide's 5f bands are much changed by spin–orbit coupling and by correlation, which are left out, so the figures for any edge that is made of them are only a rough guide.", "The remaining notes are on the crystal's structure and ground state.", "A partly filled 5f shell has several states in r²SCAN, and a calculation can end in one that is up to 0.1 eV per atom above the lowest, with another gap and another ranking of the magnetic orders.", "The ground state's moments on uranium are the spins alone, without the orbital moments that spin–orbit coupling brings. The real moments on uranium, and their order, may be quite different, or they may vanish.", "r²SCAN puts the filled 5f levels of uranium too high and the empty ones too low, so the real gap may be much wider than r²SCAN's.", "With spin–orbit coupling a gap in r²SCAN+rVV10 is usually too narrow, so it needn't be nearer the real one than the gap without.", "r²SCAN+rVV10 can choose the wrong magnetic order, or give one to a crystal that really has none."], "caution": "Some of these results are doubtful; see the notes after them.", "structure": {"cell": {"a": 7.588, "b": 13.09, "c": 8.156, "beta": 107.89}, "sites": [["Rb", "2a", 0, 0, 0], ["Rb", "4g", 0, 0.3223, 0], ["Pb", "4h", 0, 0.1648, 0.5], ["U", "2d", 0, 0.5, 0.5], ["Se", "4i", 0.2664, 0, 0.705], ["Se", "8j", 0.2184, 0.3477, 0.7002]], "relaxed_in": "r²SCAN+rVV10", "starting_structure": "a calculated one from the Alexandria database"}, "values": {"electron_mass_mₑ": 13, "electron_masses_by_direction_mₑ": {"at 5° from the normal to the ab plane": 8.7, "along b": 12, "at 5° from a": 37}, "electron_density_of_states_mass_mₑ": 10, "effective_density_of_conduction_states_at_300_K_per_cm3": 8.1e+20, "distance_to_the_next_conduction_band_of_its_spin_eV": 0.0, "hole_mass_mₑ": 1.1, "hole_masses_by_direction_mₑ": {"along a": 0.67, "along b": 0.77, "normal to the ab plane": 32}, "hole_density_of_states_mass_mₑ": 2.5, "effective_density_of_valence_states_at_300_K_per_cm3": 9.6e+19, "distance_to_the_next_valence_band_of_its_spin_eV": 0.05}, "ground_state": {"method": "r²SCAN+rVV10", "program": "dft", "energy_above_hull_meV_per_atom": 0, "magnetic_order": "antiferromagnetic"}, "notes_on_the_results": {"notes": ["The magnetic cell is twice as large as the crystal's primitive cell. That folds the bands, so the next band can be the same one, brought from another wavevector.", "The remaining notes are on the crystal's structure and ground state.", "The spins lie 7.6 Å or more apart and hardly couple, so they would be paramagnetic at all but the lowest temperatures.", "The ground state's band edges weren't searched for again with spin–orbit coupling, so its gap with that may be too wide."], "on_the_method": {"known_error": "We have no test on magnets or on bands as narrow as its electrons', whose masses depend strongly on the functional, and whose real carriers often hop as small polarons."}}, "run_times": {"this_property": ["r²SCAN+rVV10 single point with band energies, 6 runs (24 atoms, 64 k-points, spin-polarised): from 32 s (bands at 1 k-point) to 7.0 min (bands at 320 k-points) on 16 vCPUs, summing to 22 min.", "BoltzTraP2, band interpolation and Boltzmann transport (24 atoms, 26 bands, 568 irreducible k-points): 10 s on 4 vCPUs (AMD EPYC).", "Together these used 5.9 vCPU-hours."]}}